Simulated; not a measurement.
{"property": "core-level binding energies and their shifts (XPS)", "surface": "bare TiN(100)", "species": "MgCp2 (bis(cyclopentadienyl)magnesium), adsorbed whole. Its Mg is bonded to 1 N of the surface; 1 of its C is bonded to 1 Ti of the surface. Within the adsorbate 3 Mg–C bonds opened.", "structure_from": "r²SCAN+rVV10 in our DFT code relaxed it, after a search with a learned potential. It's the lowest structure found in which the adsorbate stays whole, and its reactions, which may lead lower, weren't searched for. In that functional it lies at -1.07 eV from the clean slab and the free adsorbate.", "series": ["Core levels after adsorption of the compounds MCp2 on bare TiN(100), changing the central atom M", "Core levels after adsorption of MgCp2 on the metals, nitrides and oxides that meet in selective deposition, changing the surface"], "slab": "The slab was cut from the bulk crystal, with 4 atomic layers. The lowest 2 are held at the bulk's places. Here its cell has 52 Ti, 52 N, Mg, 10 C and 10 H in all, on 1.16 nm², which makes 0.86 of the added species per nm².", "definition": "A binding energy is the energy that takes one electron out of that atom's core shell, with the other electrons relaxed and the nuclei held, as in the main line of an X-ray photoelectron spectrum (XPS). It counts from the Fermi level. For a shift from a gas, the clean face's work function is added. A shift is this line less the other, so that a positive one is a higher binding energy. Its initial-state part is the change in the depth of the shell's Kohn–Sham level without a hole, and its final-state part is the rest, which is negative where the hole is better screened. Satellites, multiplets and vibrations are left out.", "method": "Plane-wave PAW DFT in VASP 6.6.1, in r²SCAN, RPBE and PBEsol, all on that one structure, with a cutoff of 450 eV, real-space projectors, Gaussian smearing of 0.15 eV, a Γ-centred 3×3 mesh, and the Coulomb kernel cut off across the vacuum. The PAW files are Ti_sv, N_GW, Mg_GW, C and H. Each energy is the difference of two self-consistent total energies, with and without the hole (ΔSCF). The hole is spherical and has no spin, and the rest of the core is frozen. The runs have no spin. The electron goes to the Fermi level. Our own classical correction, for a charge and its mirror image with the calculated dipole, takes out the repulsion of the hole's periodic images. Charges are Bader's, from critic2, and count the hole's own. They're only a rough guide to a shift, since a hole makes its atom's basin swell, and the border between two atoms of one element moves easily. So a species' gain of Bader electrons overstates what the hole draws from the slab, most of all where its atom is bonded to the surface. A bond here is a distance within about 0.4 Å of the sum of two covalent radii.", "scale": "The calculation gives only differences, so each functional is made to match one measured line of each element, which no shift depends on: Mg 2p3/2 at 49.5 eV from the Fermi level in magnesium (as given by the X-Ray Data Booklet); C 1s at 290.84 eV in CH4 gas (as given by Wang and Chong, 2025); Ti 2p3/2 at 453.8 eV from the Fermi level in titanium (as given by the X-Ray Data Booklet); N 1s at 405.52 eV in NH3 gas (as given by Jana and Herbert, 2023).", "known_errors": "Our lab check was on faces of metals, clean and with atoms or small molecules. r²SCAN missed 19 measured shifts of the substrate's own top atoms by 0.07 eV on average, or 20% of their mean size (RPBE by 0.06 eV and PBEsol by 0.06 eV), and by 0.1 at most, and had the right sign in 15 of the 15 of 0.2 eV or more. It missed 34 binding energies by 0.20 eV on average, or 0.05% (RPBE by 0.26 eV and PBEsol by 0.27 eV), and by 0.7 at most. In a change of those from one species or surface to another it missed by 0.29 eV, or 23% of the changes' mean size. That met our own marks. It had no case like this one, with such a species on this sort of substrate, so these values' errors may be larger. The scale of Mg and Ti is set in a metallic crystal, and carries over to other materials less well. On such scales r²SCAN's binding energies of gases were off from measurements by -0.1 to +0.1 eV for Sn, -1.2 to -0.3 eV for Ti, -1.1 to -0.3 eV for Cr, +0.3 to +0.4 eV for Fe and +0.2 to +0.9 eV for Co (at most 0.3%), and no other element was tested. A distance between such a line and another element's has that error too, and shifts between like compounds should be surer. On the molecules by which we chose the PAW files, r²SCAN's shifts differed on average from those of all-electron PySCF, whose whole core relaxes, by 0.29 eV for Mg (12%; 4 molecules; 0.07 eV in the final-state part alone), 0.05 eV for C (1%; 10 molecules; 0.03 eV in the final-state part alone), 0.09 eV for Ti (3%; 3 molecules; 0.10 eV in the final-state part alone) and 0.04 eV for N (1%; 8 molecules; 0.02 eV in the final-state part alone). In tests on Al, Cu or Ru, a line moved by 0.02 eV on average and 0.07 at most with the holes twice as far apart, at the same coverage (6 holes, in PBEsol); by 0.01 eV on average and 0.02 at most with a finer k-mesh (6 holes, in PBEsol); by 0.04 eV on average and 0.14 at most with a cutoff of 600 eV and exact projectors (6 holes, in r²SCAN). At the top of a tall species the holes' distance moved one by 0.11 eV. No thicker slab of a metal was tested. No shift of a surface species from a free molecule was checked against measurements, and such a one also has the error of the face's vacuum level. The lines are for this coverage, and include the field of the species in the other cells. In three PBEsol tests outside metals, a quarter of the coverage moved a line by 0.14 to 0.37 eV, or 14 to 27% of the species' change to the vacuum level. A line also depends on its structure: bonds 0.02 Å shorter moved one molecule's Hf 4f by 0.22 eV.", "doubts_on_the_structure": ["It counts as whole, but has 3 Mg–C bonds stretched by over 18%, and so has gone part of the way to a reaction."], "substrate": {"about": "Its own lines are of a hole in a supercell of 128 atoms of the bulk crystal, at the slab's calculated lattice. The scales' crystals have lattices of their own, so even a pure metal's line can differ a little from the one that sets its scale.", "binding_energy_eV": {"Ti 2p3/2": {"r²SCAN": 454.73, "RPBE": 454.75, "PBEsol": 454.76}, "N 1s": {"r²SCAN": 397.22, "RPBE": 397.22, "PBEsol": 397.43}}, "clean_face's_work_function_eV": {"r²SCAN": 2.71, "RPBE": 2.63, "PBEsol": 2.91}, "work_function_with_the_species_in_r²SCAN_eV": 3.0}, "lines": [{"line": "Mg 2p3/2", "atom": "Mg1", "which_is": "Mg in MgCp2, bonded to 6 C, and to N of the surface", "atoms_like_it_with_itself": 1, "bond_lengths_ang": {"C": [2.33, 2.37, 2.38, 2.38, 2.39, 2.39], "surface N": [2.07]}, "height_over_the_clean_face's_outermost_heavy_atom_ang": 2.2, "binding_energy_eV": {"r²SCAN": 51.62, "RPBE": 51.44, "PBEsol": 51.26}, "shifts": [{"from": "free MgCp2's Mg bonded to 10 C", "eV": {"r²SCAN": -2.33, "RPBE": -2.45, "PBEsol": -2.33}, "initial-state_part_in_r²SCAN_eV": 0.01, "final-state_part_in_r²SCAN_eV": -2.34}], "in_r²SCAN": {"bader_charge_without_and_with_the_hole_e": [1.62, 1.72], "species'_gain_of_bader_electrons_with_the_hole": 0.8, "correction_for_the_hole's_images_already_included_eV": -0.01}}, {"line": "C 1s", "atom": "C2", "which_is": "C in MgCp2, bonded to H and 2 C, and to Ti of the surface", "atoms_like_it_with_itself": 1, "bond_lengths_ang": {"H": [1.08], "C": [1.4, 1.42], "surface Ti": [2.73]}, "height_over_the_clean_face's_outermost_heavy_atom_ang": 2.5, "binding_energy_eV": {"r²SCAN": 284.85, "RPBE": 284.76, "PBEsol": 284.79}, "shifts": [{"from": "free MgCp2's C bonded to H, 2 C and Mg", "eV": {"r²SCAN": -2.41, "RPBE": -2.51, "PBEsol": -2.38}, "initial-state_part_in_r²SCAN_eV": -0.31, "final-state_part_in_r²SCAN_eV": -2.1}], "in_r²SCAN": {"bader_charge_without_and_with_the_hole_e": [-0.23, -1.3], "species'_gain_of_bader_electrons_with_the_hole": 0.52, "correction_for_the_hole's_images_already_included_eV": -0.03}}, {"line": "C 1s", "atom": "C3", "which_is": "C in MgCp2, bonded to H, 2 C and Mg", "atoms_like_it_with_itself": 6, "bond_lengths_ang": {"H": [1.08], "C": [1.41, 1.42], "Mg": [2.39]}, "height_over_the_clean_face's_outermost_heavy_atom_ang": 4.0, "doubt": "With a hole in every cell the work function is under 2 eV, so the species probably draws too many electrons. In one such test, putting the holes twice as far apart cut those by 30%, and the line by 0.11 eV. The hole draws much of an electron from the slab, although it lies over 4 Å above the surface. That state may be weak in a spectrum, whose main line would then lie higher.", "binding_energy_eV": {"r²SCAN": 285.41, "RPBE": 285.31, "PBEsol": 285.35}, "shifts": [{"from": "free MgCp2's C bonded to H, 2 C and Mg", "eV": {"r²SCAN": -1.85, "RPBE": -1.95, "PBEsol": -1.83}, "initial-state_part_in_r²SCAN_eV": 0.07, "final-state_part_in_r²SCAN_eV": -1.92}], "in_r²SCAN": {"bader_charge_without_and_with_the_hole_e": [-0.17, -1.31], "species'_gain_of_bader_electrons_with_the_hole": 0.66, "range_of_the_like_atoms'_initial-state_shifts_from_this_one_eV": [-0.11, 0.03], "correction_for_the_hole's_images_already_included_eV": -0.06}}, {"line": "C 1s", "atom": "C4", "which_is": "C in MgCp2, bonded to H and 2 C", "atoms_like_it_with_itself": 3, "bond_lengths_ang": {"H": [1.08], "C": [1.4, 1.42]}, "height_over_the_clean_face's_outermost_heavy_atom_ang": 2.7, "binding_energy_eV": {"r²SCAN": 284.8, "RPBE": 284.71, "PBEsol": 284.76}, "shifts": [{"from": "free MgCp2's C bonded to H, 2 C and Mg", "eV": {"r²SCAN": -2.46, "RPBE": -2.56, "PBEsol": -2.41}, "initial-state_part_in_r²SCAN_eV": -0.12, "final-state_part_in_r²SCAN_eV": -2.34}], "in_r²SCAN": {"bader_charge_without_and_with_the_hole_e": [-0.04, -1.24], "species'_gain_of_bader_electrons_with_the_hole": 0.63, "range_of_the_like_atoms'_initial-state_shifts_from_this_one_eV": [-0.13, 0.1], "correction_for_the_hole's_images_already_included_eV": -0.02}}, {"line": "Ti 2p3/2", "atom": "Ti5", "which_is": "surface Ti bonded to 5 N, and to C of the species", "atoms_like_it_with_itself": 1, "bond_lengths_ang": {"N": [2.04, 2.11, 2.12, 2.12, 2.14], "species C": [2.73]}, "height_over_the_clean_face's_outermost_heavy_atom_ang": -0.1, "binding_energy_eV": {"r²SCAN": 454.85, "RPBE": 454.85, "PBEsol": 454.85}, "shifts": [{"from": "the substrate's own line", "eV": {"r²SCAN": 0.13, "RPBE": 0.09, "PBEsol": 0.09}, "initial-state_part_in_r²SCAN_eV": 0.21, "final-state_part_in_r²SCAN_eV": -0.08}], "in_r²SCAN": {"bader_charge_without_and_with_the_hole_e": [1.83, 1.45], "correction_for_the_hole's_images_already_included_eV": 0.0}}, {"line": "N 1s", "atom": "N6", "which_is": "surface N bonded to 5 Ti, and to Mg of the species", "atoms_like_it_with_itself": 1, "bond_lengths_ang": {"Ti": [2.18, 2.18, 2.19, 2.19, 2.23], "species Mg": [2.07]}, "height_over_the_clean_face's_outermost_heavy_atom_ang": 0.1, "binding_energy_eV": {"r²SCAN": 397.14, "RPBE": 397.12, "PBEsol": 397.33}, "shifts": [{"from": "the substrate's own line", "eV": {"r²SCAN": -0.08, "RPBE": -0.1, "PBEsol": -0.1}, "initial-state_part_in_r²SCAN_eV": -0.06, "final-state_part_in_r²SCAN_eV": -0.02}], "in_r²SCAN": {"bader_charge_without_and_with_the_hole_e": [-1.98, -1.62], "correction_for_the_hole's_images_already_included_eV": 0.0}}], "agreement_of_the_functionals": {"shifts_whose_sign_they_agree_on": 4, "shifts_whose_sign_they_disagree_on": 0, "other_shifts_within_0.1_eV_of_zero_in_one_or_more": 2, "their_mean_span": "0.10 eV, or 6% of the shifts' mean size"}, "clean_face's_top_atoms'_binding_energies_in_r²SCAN_eV": ["N bonded to 5 Ti, 0.0 Å deep: 396.83", "Ti bonded to 5 N, 0.2 Å deep: 454.80", "N bonded to 6 Ti, 2.2 Å deep: 397.44", "Ti bonded to 6 N, 2.2 Å deep: 454.55"], "structure": {"about": "In Å, with z along the outward normal. The atoms with lines are numbered, and the rest of the species and the slab's nearest atoms follow.", "cell_ang": [[10.77, 0.0, 0.0], [0.0, 10.77, 0.0], [0.0, 0.0, 22.0]], "atoms": ["Mg1 0.00 0.00 0.00", "C2 3.96 -1.71 0.31", "C3 -0.80 1.27 1.85", "C4 3.54 -0.39 0.50", "Ti5 4.47 -1.12 -2.31", "N6 -0.07 0.12 -2.07", "C 2.15 -0.40 0.80", "C 1.74 -1.78 0.81", "C 2.84 -2.56 0.47", "H 4.99 -2.03 0.18", "H 4.17 0.49 0.51", "H 1.71 0.40 1.39", "H 0.79 -2.17 1.16", "H 2.86 -3.65 0.45", "C -1.73 1.43 0.80", "C -2.31 0.16 0.53", "C -1.74 -0.77 1.43", "C -0.81 -0.09 2.25", "H -0.20 2.05 2.29", "H -1.98 2.36 0.31", "H -3.16 -0.04 -0.12", "H -1.99 -1.82 1.49", "H -0.20 -0.53 3.02", "N 4.48 -1.11 -4.35", "N 2.40 -1.52 -2.31", "N 4.90 -3.20 -2.24", "N 6.54 -0.70 -2.20", "N 4.07 0.98 -2.24", "Ti -2.20 -0.28 -2.32", "Ti 2.05 0.54 -2.33", "Ti 0.35 -2.00 -2.36", "Ti -0.50 2.25 -2.35", "Ti -0.08 0.13 -4.30", "N -2.58 1.80 -2.25", "Ti 2.83 -3.58 -2.34", "Ti 4.88 -3.18 -4.37", "Ti 6.55 -0.70 -4.35", "Ti 4.05 0.95 -4.37", "Ti 2.41 -1.52 -4.39", "Ti 6.96 -2.78 -2.37", "Ti 6.11 1.38 -2.37", "N 1.58 2.63 -2.20", "N 9.03 -2.37 -2.20", "N 1.99 0.54 -4.34", "N 0.33 -1.94 -4.35", "N -2.15 -0.28 -4.35", "N -0.49 2.20 -4.35"]}, "run_times": ["the ground state of a slab in VASP, in PBEsol and then RPBE and then r²SCAN (125 atoms): 2,923 s on 16 vCPUs (Intel Xeon).", "a core hole of a slab in VASP, in PBEsol and then RPBE and then r²SCAN, 6 runs (125 atoms): 3,096 to 9,016 s each on 16 vCPUs (AMD EPYC, Intel Xeon)."]}